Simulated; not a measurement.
{"formula": "Rb2ThI2Cl4", "space_group": "I4/mmm", "property": "spin–orbit splittings at the band edges", "method": {"name": "r²SCAN with spin–orbit coupling", "program": "dft", "known_error": "In our tests on 11 semiconductors with no atom heavier than tellurium, r²SCAN's split-off energies were typically 5% under the measured ones (in Carrier and Wei, arXiv:cond-mat/0403409), while its gaps are usually too narrow, and its spin splittings have had only one test against measurement (Sakano et al., arXiv:1205.3005)."}, "notes": ["The bands, and so the gap, were made self-consistent with spin–orbit coupling, with no atom moved.", "The crystal has an inversion, which with time reversal keeps every level twofold, so no band's spins are split.", "The remaining notes are on the crystal's structure and ground state.", "The gap of a halide in r²SCAN+rVV10 is typically 25 to 35% too narrow, by our tests.", "With spin–orbit coupling a gap in r²SCAN+rVV10 is usually too narrow, so it needn't be nearer the real one than the gap without."], "values": {"r²SCAN_gap_without_the_coupling_eV": 4.34, "r²SCAN_gap_with_the_coupling_eV": 4.09, "valence_top_at": "Γ", "conduction_bottom_at": "Γ", "valence_spin_splitting_meV": 0, "valence_spin_splitting_coefficient_α_eV_Å": 0, "conduction_spin_splitting_meV": 0, "conduction_spin_splitting_coefficient_α_eV_Å": 0}, "structure": {"cell": {"a": 7.61, "c": 11.482}, "sites": [["Rb", "4d", 0, 0.5, 0.25], ["Th", "2a", 0, 0, 0], ["I", "4e", 0, 0, 0.2691], ["Cl", "8h", 0.2469, 0.2469, 0]], "relaxed_in": "r²SCAN+rVV10", "starting_structure": "a calculated one from the Alexandria database"}, "ground_state": {"method": "r²SCAN+rVV10", "program": "dft", "energy_above_hull_meV_per_atom": 60, "magnetic_order": "none"}, "notes_on_the_results": {"notes": ["Without the coupling, neither edge is a threefold level that lies clear of the other bands, so no split-off energy is given."]}, "run_times": {"this_property": ["r²SCAN single point, 2 runs (9 atoms): 11 s (3×3×3 k-mesh) and 15 s (5×5×5 k-mesh) on 4 vCPUs (Intel Xeon).", "r²SCAN single point with band energies, 2 runs (9 atoms, 3×3×3 k-mesh): 8 s (bands at 3 k-points) and 25 s (bands at 42 k-points) on 4 vCPUs (Intel Xeon).", "r²SCAN+SOC single point with band energies (9 atoms, 3×3×3 k-mesh, with a search for the band edges over many further k-points): 13 s on 16 vCPUs (Intel Xeon).", "Together these used 7.4 vCPU-minutes."]}}